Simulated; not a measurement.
{"formula": "C32H26Mn2N4O10", "space_group": "P-1", "property": "refractive index and optical absorption", "method": {"name": "r²SCAN+rVV10 by independent particles, moved to HSE06's gap, without excitons, local fields, phonons or spin–orbit coupling", "program": "dft", "known_error": "We have no test on magnets, and in our tests on 54 other crystals with direct gaps over 1.2 eV, it missed the refractive index measured below the gap by 3% on average."}, "notes": ["The onsets share the error of HSE06's gap. In our tests on eight chalcogenides of divalent manganese, HSE06 missed the measured gap by 0.3 eV on average, and was about 1 eV too narrow in the one oxide.", "Coordinates of k are in the reciprocal axes of the conventional cell.", "The remaining notes are on the crystal's structure and ground state.", "Without a U, the gap in r²SCAN+rVV10 of a compound with moments on an open d shell can be several times too narrow.", "r²SCAN+rVV10 can choose the wrong magnetic order, or give one to a crystal that really has none."], "caution": "Some of these results are doubtful; see the notes after them.", "structure": {"cell": {"a": 7.488, "b": 9.703, "c": 10.762, "alpha": 84.64, "beta": 71.93, "gamma": 68.71}, "sites": [["N", "2i", 0.0009, 0.3173, 0.4101], ["N", "2i", 0.1868, 0.441, 0.7094], ["H", "2i", 0.0845, 0.8673, 0.079], ["H", "2i", 0.0972, 0.0699, 0.6439], ["H", "2i", 0.1929, 0.7286, 0.2158], ["H", "2i", 0.1489, 0.5824, 0.0273], ["H", "2i", 0.2154, 0.1124, 0.401], ["H", "2i", 0.2196, 0.3245, 0.8755], ["H", "2i", 0.299, 0.0288, 0.9901], ["H", "2i", 0.3022, 0.9923, 0.8323], ["H", "2i", 0.3416, 0.4348, 0.0326], ["H", "2i", 0.3446, 0.8761, 0.4865], ["H", "2i", 0.3721, 0.7412, 0.6906], ["H", "2i", 0.4566, 0.4812, 0.1994], ["H", "2i", 0.5241, 0.1165, 0.7578], ["Mn", "2i", 0.0728, 0.3519, 0.2001], ["C", "2i", 0.0251, 0.173, 0.6015], ["C", "2i", 0.0576, 0.8348, 0.8932], ["C", "2i", 0.0881, 0.9255, 0.9872], ["C", "2i", 0.0893, 0.1952, 0.4668], ["C", "2i", 0.1353, 0.7169, 0.3205], ["C", "2i", 0.1582, 0.5745, 0.5144], ["C", "2i", 0.2316, 0.586, 0.3777], ["C", "2i", 0.2573, 0.4461, 0.578], ["C", "2i", 0.2806, 0.3247, 0.7699], ["C", "2i", 0.2894, 0.9475, 0.9303], ["C", "2i", 0.4025, 0.4692, 0.3041], ["C", "2i", 0.4261, 0.3326, 0.5022], ["C", "2i", 0.4503, 0.2071, 0.7031], ["C", "2i", 0.4712, 0.8084, 0.925], ["C", "2i", 0.4957, 0.3468, 0.3642], ["C", "2i", 0.4778, 0.7891, 0.4309], ["O", "2i", 0.0328, 0.712, 0.9341], ["O", "2i", 0.0505, 0.881, 0.7827], ["O", "2i", 0.1995, 0.4955, 0.0782], ["O", "2i", 0.3627, 0.1907, 0.1545], ["O", "2i", 0.4479, 0.7049, 0.9994]], "relaxed_in": "r²SCAN+rVV10", "starting_structure": "a measured one from the Crystallography Open Database"}, "values": {"refractive_index_at_long_wavelengths": 1.79, "electronic_permittivity": 3.22, "refractive_index_at_589_nm": 1.85, "refractive_index_at_589_nm_by_polarisation": {"at 28° from a": 1.56, "at 48° from c": 1.9, "at 51° from b": 2.05}, "birefringence_at_long_wavelengths": 0.425, "birefringence_at_589_nm": 0.485, "abbe_number": null, "onset_of_direct_absorption_at_1_per_μm_eV": 2.94, "onset_above_band_gap_eV": 0.37, "onset_of_direct_absorption_at_10_per_μm_eV": 4.72, "direct_absorption_at_589_nm_per_μm": 0, "efficiency_of_an_ideal_solar_cell_0.5_μm_thick_by_direct_absorption_percent": 3.1}, "ground_state": {"method": "r²SCAN+rVV10", "program": "dft", "energy_above_hull_meV_per_atom": 163, "magnetic_order": "ferromagnetic", "kind_of_order_is_decided_in_this_method": false}, "notes_on_the_results": {"notes": ["Every transition is moved up by 1.50 eV, which makes the least direct gap 2.64 eV, as in HSE06. The band gap in HSE06 is 2.57 eV, and without a phonon or the flip of a spin nothing is absorbed between the two.", "The transition across r²SCAN+rVV10's least direct gap, at the zone-boundary point k = (0, 0.5, −0.5), is forbidden or nearly so: its Kane energy 2|p|²/m is under 0.01 eV. The first transition at that point whose mean Kane energy is 1 eV or more lies 2.32 eV higher.", "Some polarisation reaches 1 per μm at 2.88 eV, but from 3.10 to 3.40 eV none does, and only at 3.87 eV do they all. The first polarisation lies at 47° from b and the last at 34° from a, 70° apart. In between, the strongest absorption falls back to 0.02 per μm, at 3.37 eV.", "Up to 10 eV, the mean ε₂, smoothed by 0.1 eV, has peaks of 0.42 at 3.8 eV, 5.5 at 5.2 eV, 2.3 at 6.6 eV and 2.3 at 8.8 eV.", "The mean index rises by 0.0458 from 656 to 486 nm, for an Abbe number of 18.5, which doesn't count, since the crystal absorbs at or near those wavelengths.", "Sunlight (AM1.5G) offers 5.4 mA/cm² above the band gap of 2.57 eV, of which a film 500 nm thick on a mirror, with no reflection at its front, absorbs 1.5 by direct transitions. With only the radiative loss of a perfect absorber with that gap, a film's efficiency would be 3.1%. That is as uncertain as the absorption near the edge.", "The shift exceeds the gap that it corrects, so the strength of the absorption near the edge is uncertain. Where that absorption is strong, the index is uncertain too, even at long wavelengths. In a magnet one shift for all transitions is crude, and those within an ion's own shell, which colour many such crystals, are missing. Local fields would lower the index and the absorption most for light polarised perpendicular to its chains.", "A weaker band lies below the main absorption, and the onset at 1 per μm may be either's.", "The remaining notes are on the crystal's structure and ground state.", "The magnetic order is undecided, since the lowest states are too close to rank with confidence.", "The gap depends on the order: in r²SCAN+rVV10 and on the same k-points, another state, with opposed spins and no net moment, has a gap that is 0.09 eV wider."]}, "run_times": {"this_property": ["HSE06 single point with band energies (74 atoms, 12 k-points, bands at 6 k-points, spin-polarised): 63 s on 32 vCPUs (AMD EPYC).", "r²SCAN+rVV10 single point with independent-particle optics (74 atoms, 60 k-points, 319 bands, k·p interpolation between the k-points, spin-polarised): 3.8 min on 16 vCPUs (AMD EPYC).", "r²SCAN+rVV10 single point with independent-particle optics (74 atoms, 60 k-points, 1 k-point for the optics, 98 empty bands, spin-polarised): 3.0 min on 16 vCPUs (AMD EPYC).", "Together these used 2.4 vCPU-hours."]}}